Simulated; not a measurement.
{"formula": "Ca3CuIrO6", "space_group": "C2/c", "property": "vacancy", "of": {"defect": "Cu vacancy", "charge": 0}, "method": {"name": "r²SCAN supercell, relaxed in a fixed cell", "program": "dft", "known_error": "In 25 pure metals the vacancy's energy was 0.3 eV from the measured one on average and up to 1.1 eV off, and five vacancies other than O's in compounds with a gap were 0.2 to 1.1 eV too low; no alloy or metallic compound was checked, and of magnetic compounds only two oxides, whose O vacancies were 0.3 and 0.9 eV too high."}, "notes": ["It is in an antiferromagnetic supercell of 88 atoms that repeats every 11.1 Å.", "In the compound the chemical potential of Cu is at most its element's, and wherever it is lower, the vacancy costs less by as much.", "Only the neutral defect was calculated, though in a crystal with a gap a charged one may cost less.", "The values leave out spin–orbit coupling.", "The remaining notes are on the crystal's structure and ground state.", "r²SCAN binds monovalent Cu in oxides too weakly against divalent Cu and the metal, by about 0.1 eV for each Cu atom in our test against measurement. So it makes Cu₂O unstable against CuO and Cu, though the real one is stable.", "The ground state's two gaps alone don't show whether spin–orbit coupling has inverted the bands.", "With spin–orbit coupling a gap in r²SCAN is usually too narrow, unless the bands are inverted, so it needn't be nearer the real one than the gap without.", "The magnetic orders were compared without spin–orbit coupling, which is strong on Ir, and can change which is lowest.", "r²SCAN can choose the wrong magnetic order, or give one to a crystal that really has none."], "caution": "The crystal's structure or ground state is in some doubt; see the notes after the results.", "values": {"formation_energy_with_its_atom_put_in_its_element_eV": 0.54, "the_same_with_no_atom_moved_eV": 1.89, "element_as": "fcc Cu (space group Fm-3m)", "change_of_net_moment_muB": 1.0}, "structure": {"cell": {"a": 8.982, "b": 9.308, "c": 6.458, "beta": 89.89}, "sites": [["Ca", "4e", 0, 0.0994, 0.25], ["Ca", "8f", 0.1887, 0.4228, 0.3775], ["Cu", "4e", 0, 0.6836, 0.25], ["Ir", "4c", 0.25, 0.25, 0], ["O", "8f", 0.0541, 0.3482, 0.0426], ["O", "8f", 0.1428, 0.0685, 0.934], ["O", "8f", 0.2154, 0.3183, 0.7054]], "relaxed_in": "r²SCAN", "starting_structure": "a measured one from the Crystallography Open Database"}, "ground_state": {"method": "r²SCAN", "program": "dft", "energy_above_hull_meV_per_atom": 38, "magnetic_order": "antiferromagnetic"}, "notes_on_the_results": {"notes": ["Relaxing moves the nearest atoms: 4 O by 0.17 to 0.29 Å outwards.", "The crystal's gap in r²SCAN is 0.32 eV, and the vacancy leaves 2.0 empty states in it, about 0.2 eV above the valence band.", "A learned potential (PET-OMat) gave DFT its first guess, and found no other low minimum by pushing the atoms around this vacancy. Four further starting structures for DFT had a new bond between two of the vacancy's anions. Those gave no clearly lower form. Also relaxed: the same site from a starting structure with bonded anions, 3.08 eV higher (its largest move is O's 0.95 Å and its shortest new contact is O–O at 1.46 Å).", "The remaining notes are on the crystal's structure and ground state.", "Without a U, the gap in r²SCAN of a compound with moments on an open d shell can be several times too narrow."]}, "run_times": {"this_property": ["The learned potential PET-OMat, relaxations of a supercell with a vacancy (87 atoms, 1 defect position): 1.8 min on 16 vCPUs (AMD EPYC).", "r²SCAN relaxation in a fixed cell, 6 runs (2×2×2 k-mesh, spin-polarised): from 94 s (88 atoms, 5 steps) to 4.0 min (87 atoms, 12 steps) on 16 vCPUs (AMD EPYC), summing to 16 min.", "r²SCAN single point, 8 runs (spin-polarised): from 17 s (22 atoms, 32 k-points) to 3.8 min (87 atoms, 36 k-points) on 16 vCPUs (AMD EPYC), summing to 9.8 min.", "Together these used 7.4 vCPU-hours.", "Its runs, timed or not, include those on the perfect crystal, but not any shared ones behind its element's energy."]}}